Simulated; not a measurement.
{"formula": "Li4Pt2AlGe", "space_group": "P-4m2", "property": "plasma frequency and Fermi velocity", "method": {"name": "r²SCAN", "program": "The DFT code and BoltzTraP2 26.3.1", "known_error": "In our tests on 28 metals, its plasma frequencies missed the measured ones by 13% in the median and were mostly too high, most of all in the magnets Fe and FeSn, at 1.7 and 2.6 times the measured."}, "notes": ["BoltzTraP2 interpolated the bands from 189 irreducible k-points. The sums over the Fermi surface are at 300 K, without spin–orbit coupling. The plasma frequency is Drude's, unscreened. All electrons are taken to have one mean free path λ, which isn't calculated. Correlations that make electrons heavier are left out."], "structure": {"cell": {"a": 4.246, "c": 6.006}, "sites": [["Li", "1a", 0, 0, 0], ["Li", "1c", 0.5, 0.5, 0.5], ["Li", "2g", 0, 0.5, 0.255], ["Pt", "2g", 0, 0.5, 0.7499], ["Al", "1b", 0.5, 0.5, 0], ["Ge", "1d", 0, 0, 0.5]], "relaxed_in": "r²SCAN", "starting_structure": "a calculated one from the Open Quantum Materials Database"}, "values": {"plasma_frequency_eV": 6.11, "rms_fermi_velocity_1e5_m_per_s": 7.85, "resistivity_times_mean_free_path_1e-16_ohm_m2": 10.8, "lowest_plasma_frequency_eV": 5.37, "highest_plasma_frequency_eV": 6.45, "resistivity_times_mean_free_path_along_best_axis_1e-16_ohm_m2": 9.69, "resistivity_times_mean_free_path_along_worst_axis_1e-16_ohm_m2": 14.0}, "ground_state": {"method": "r²SCAN", "program": "dft", "energy_above_hull_meV_per_atom": 14, "magnetic_order": "none"}, "notes_on_the_results": {"notes": ["The plasma frequency is 6.45 eV in the ab plane and 5.37 along c, with a root mean square of 6.11. On their own k-mesh, these sums have 0.31 states per eV and atom at the Fermi level.", "The resistivity times λ is 9.69 × 10⁻¹⁶ Ω m² in the ab plane and 14.0 along c, with a harmonic mean of 10.8."]}, "run_times": {"this_property": ["r²SCAN single point with band energies, 2 runs (8 atoms, 392 k-points): 15 s (bands at 75 k-points) and 35 s (bands at 189 k-points) on 4 vCPUs (Intel Xeon).", "r²SCAN single point with band energies (8 atoms, 392 k-points, bands at 320 k-points): 10 s on 16 vCPUs (Intel Xeon).", "BoltzTraP2, band interpolation and Boltzmann transport, 2 runs (8 atoms, 6 bands): 14 s (75 irreducible k-points) and 17 s (189 irreducible k-points) on 4 vCPUs (AMD EPYC).", "Together these used 8.1 vCPU-minutes."]}}